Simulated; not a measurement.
{"formula": "GaAl3N4", "space_group": "P-43m", "property": "point defect", "of": {"defect": "O on N's site"}, "method": {"name": "r²SCAN supercell at one k-point, searched from several starting structures in PBEsol, corrected for its size, and set against HSE06's band edges", "program": "VASP 6.6.1, with our DFT code for the band edges and the permittivity, and pydefect 0.10.1 for the correction", "known_error": "Twenty donors' levels were 0.15 eV from measured ones on average, but the seven deeper than 0.1 eV were 0.4 off and the worst 1.4; formation energies were 0.5 eV off for Schottky and Frenkel pairs, nearly all in halides, and a like calculation of neutral oxygen vacancies was 0.8 eV off."}, "notes": ["Charges from +1 to −1 were calculated, in a supercell of 72 atoms whose images lie 9.8 Å apart. There, at one mean-value k-point, away from Γ, VASP relaxed nine defect structures with PBEsol, and then, with r²SCAN, the best at each charge that the defect held. A relaxation stops, often at its first step in the second functional, once it is predicted to gain under 4 meV more in the first or 8 meV in the second, and that gain is counted. One that runs out of steps may have up to 50 meV left. The size correction (after Kumagai and Oba) uses a static permittivity of 8.4.", "Aligned by the mean electrostatic potential, HSE06's valence-band top lies 0.65 eV below r²SCAN's, and its conduction-band bottom 0.01 eV below r²SCAN's, whose gap is 4.00 eV with the supercell's settings. Unless it is said below, a deep level stays put while those edges move, so its depth changes by that edge's shift.", "The remaining notes are on the crystal's structure and ground state.", "The gap in r²SCAN is typically 20 to 30% too narrow, by our tests."], "caution": "Some of these results are doubtful; see the notes after them.", "values": {"host_band_gap_eV": 4.63, "stable_charges": [1, 0], "further_charges_may_be_stable": true, "transition_levels": [{"charges": "+1/0", "above_valence_band_eV": null, "below_conduction_band_eV": null}], "formation_energy_with_fermi_level_at_valence_band_top_eV": {"+1": -2.14, "0": null, "-1": 7.13}, "formation_energy_with_fermi_level_in_mid_gap_eV": 0.18, "growth_for_these_energies": {"favours_the_defect": "most", "chemical_potentials_from_elements_at_0_K_eV": {"O": -4.21, "N": -1.31}, "in_equilibrium_with": ["the phases into which the crystal would decompose, in its place", "elemental Ga", "solid AlN from the Materials Project", "solid Al₂O₃ from the Materials Project"]}, "unpaired_electrons": {"+1": 0, "0": 1}}, "structure": {"cell": {"a": 4.401}, "sites": [["Ga", "1a", 0, 0, 0], ["Al", "3c", 0, 0.5, 0.5], ["N", "4e", 0.2555, 0.2555, 0.2555]], "relaxed_in": "r²SCAN", "starting_structure": "a calculated one from the Open Quantum Materials Database"}, "ground_state": {"method": "r²SCAN", "program": "our DFT code", "energy_above_hull_meV_per_atom": 20, "magnetic_order": "none"}, "notes_on_the_results": {"notes": ["It isn't known whether the defect can turn negative.", "At a charge of +1, it has 3 Al at 1.94 Å and 1 Ga at 2.07 Å, where N had 3 Al at 1.89 Å and 1 Ga at 1.95 Å. At a charge of 0 the defect has the localised electron. 40% of its orbital is on one Ga, with 16% on one O and 24% in all on three N nearby. The Ga's 3 bonds to N, of 1.92 Å, lengthen by 0.06 Å, and its bond to O, of 2.07 Å, lengthens by 0.35 Å.", "At a charge of −1 it or the atoms near it can rearrange, but the best such structure that was found misses being stable by 0.57 eV where it comes nearest: it has 3 Al at 1.79 to 1.94 Å, where N had 3 Al at 1.89 Å and 1 Ga at 1.95 Å (of which 1 Ga is now 2.43 Å away), and lies 0.5 Å off the site.", "These energies put the crystal 20 meV per atom above its competing phases of other formulas, which is within the functional's error, so it is taken as level with them, which narrows the chemical potentials' range or fixes them.", "The following capture's numbers are only for information, and aren't settled, since the energy of one of its two charges isn't. At a charge of 0 the defect can capture a hole from the valence-band top, which frees 4.07 eV. The atoms then move, by 1.7 amu^½ Å in mass-weighted distance, and give 1.04 eV to phonons, so the emission peaks at 3.03 eV. Of that relaxation, 0.21 eV is the correction for the cell's size, mostly for the ions' polarisation beyond it. The motion and its forces are only those within the cell. By the forces that set off that motion, the phonons' mean energy is 65 meV, and so the Huang–Rhys factor is 16. That makes the band 0.61 eV wide at half its height in the cold, and 0.66 eV at 300 K. The two states' parabolas cross 2.2 eV up, which is the classical barrier to capture without light. Any error in HSE06's gap passes into these energies.", "At a charge of 0 the electron is loosely trapped. In our tests such ones came out up to 1.1 eV deeper than in HSE06, so that charge's energy and levels aren't settled.", "These numbers aren't settled, and are only for information. With the Fermi level at the valence-band top, the formation energy came out at 1.93 eV at a charge of 0. A localised carrier's energy is from an orbital of the distorted cell without it, and moves with its band edge from r²SCAN to HSE06. Counted from the valence-band top, the runs put the level (+1/0) at 4.07 eV.", "N₂ and O₂ are taken as no richer than at 1000 K and 1 bar, and all else is at 0 K. With the Fermi level less than 2.14 eV above the valence-band top its energy is below zero, so it would form until it had pushed the Fermi level back.", "Only the nearest neighbours are listed, so longer bonds may be left out. HSE06 often makes so wide a gap too narrow, by a few tenths of an eV or, in the widest, by over 2 eV, so levels may lie further from one edge or both than is given, and one just inside the true gap may be missed. The edges' error also passes into the formation energies of charged states, and of those with a shallow or localised carrier.", "The remaining notes are on the crystal's structure and ground state.", "Another structure of this formula, one from Alexandria in space group Pmn2_1, lies 18 meV per atom below the crystal."]}, "run_times": {"this_property": ["Our DFT code, r²SCAN single point (8 atoms, 5×5×5 k-mesh): 5 s on 4 vCPUs (AMD EPYC).", "Our DFT code, HSE06 single point with band energies (8 atoms, 54 k-points, bands at 1 k-point): 8 s on 16 vCPUs (AMD EPYC).", "Our DFT code, r²SCAN single point with band energies (8 atoms, 256 k-points, bands at 4 k-points): 6 s on 4 vCPUs (AMD EPYC).", "Our DFT code, r²SCAN DFPT Γ-point phonons, permittivity and Born charges with their ground state (8 atoms, 5×5×5 k-mesh, further k-points of its own for the field's response): 20 s on 4 vCPUs (AMD EPYC).", "pydefect, finite-size charge corrections, 12 runs: 3 to 5 s each on 4 vCPUs (Intel Xeon), summing to 43 s.", "Its runs, timed or not, include those on the perfect crystal, and any on an element, but not those behind its hull of competing phases."]}}